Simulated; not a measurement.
{"formula": "Li4UPu3S8", "space_group": "R-3m", "property": "band gap", "method": {"name": "HSE06, without phonons or spin–orbit coupling", "program": "dft", "known_error": "We have no test on such magnets, and in our tests on four magnetic dioxides of actinides HSE06 missed the measured gap by 0.3 eV on average."}, "notes": ["Whether the gap is direct is left open, since the calculated cell is nearly 4 copies of a smaller one, whose bands it folds together.", "HSE06 with spin–orbit coupling isn't set up here for magnets.", "Spin–orbit coupling, which is left out, splits a partly filled f shell, and may change this gap markedly.", "The remaining notes are on the crystal's structure and ground state.", "A partly filled 5f shell has several states in r²SCAN, and a calculation can end in one that is up to 0.1 eV per atom above the lowest, with another gap and another ranking of the magnetic orders.", "The ground state's moments on uranium and plutonium are the spins alone, without the orbital moments that spin–orbit coupling brings. The real moments on uranium and plutonium, and their order, may be quite different, or they may vanish.", "r²SCAN puts the filled 5f levels of uranium and plutonium too high and the empty ones too low, which can close a gap, and then makes its magnetic order unreliable.", "r²SCAN can give a metal moments that are too large, or that the real one lacks, and can choose the wrong order."], "caution": "The crystal's structure or ground state is in some doubt; see the notes after the results.", "structure": {"cell": {"a": 8.033, "c": 18.478}, "sites": [["Li", "3a", 0, 0, 0], ["Li", "9e", 0.5, 0, 0], ["U", "3b", 0, 0, 0.5], ["Pu", "9d", 0.5, 0, 0.5], ["S", "6c", 0, 0, 0.2506], ["S", "18h", 0.1653, 0.8347, 0.5846]], "relaxed_in": "r²SCAN", "starting_structure": "a calculated one from the Alexandria database"}, "values": {"band_gap_eV": 0.37, "gap_type": null, "least_direct_gap_eV": null, "band_gap_with_spin_orbit_eV": null}, "ground_state": {"method": "r²SCAN", "program": "dft", "energy_above_hull_meV_per_atom": 20, "band_gap_eV": 0.0, "band_gap_with_spin_orbit_eV": 0.0, "magnetic_order": "ferromagnetic", "kind_of_order_is_decided_in_this_method": false}, "notes_on_the_results": {"notes": ["The remaining notes are on the crystal's structure and ground state.", "The magnetic order is undecided, since the lowest states are too close to rank with confidence.", "Spin–orbit coupling takes the ground state's density of states at the Fermi level from 0.28 to 0.57 per eV per atom. So large a change may come from a sharp peak, and is then unreliable."]}, "run_times": {"this_property": ["HSE06 single point with band energies, 2 runs (16 atoms, 50 k-points, spin-polarised): 10 min (bands at 7 k-points) and 16 min (bands at 3 k-points) on 16 vCPUs.", "HSE06 single point with band energies (16 atoms, 50 k-points, bands at 7 k-points, spin-polarised): 5.0 min on 32 vCPUs (Intel Xeon).", "PBEsol+U single point, 2 runs (16 atoms, 2×2×2 k-mesh, spin-polarised): 7 to 13 s each on 4 vCPUs (AMD EPYC).", "PBEsol+U search for the lowest filling of the orbitals (16 atoms, 2×2×2 k-mesh, spin-polarised, light settings): 52 s on 4 vCPUs (AMD EPYC).", "Together these used 9.6 vCPU-hours."]}}